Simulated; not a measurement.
{"formula": "Ta2NiPd6", "space_group": "Fmmm", "property": "Bader charges", "method": {"name": "r²SCAN, with Bader's analysis of the density", "program": "our DFT code", "known_error": "In our tests on over 100 crystals, our DFT code's and VASP's mean charges of an element differed by 0.01 e in the median, and by about 0.3 e at most, in perchlorates, where our DFT code's match a calculation with all the electrons."}, "notes": ["Sites are numbered by element in the order of the structure's list, and are given only where an element's atoms differ by 0.05 e or more.", "A Bader charge is not an oxidation state: in a salt it's usually smaller, and in an alloy it also counts how the atoms share the space.", "Our own script averages the atoms' charges, and gives any maximum of the density on a bond between two like atoms of a non-metal or metalloid to those atoms.", "Electrons between the atoms, as in an electride, count as an atom's unless the density has a maximum there.", "The values leave out spin–orbit coupling."], "values": {"mean_charges_e": {"Ta": 1.51, "Ni": -0.2, "Pd": -0.47}, "charges_of_unlike_sites_e": {"Pd1": -0.41, "Pd2": -0.5}, "mean_basin_volumes_Å3": {"Ta": 12.8, "Ni": 11.8, "Pd": 16.4}}, "structure": {"cell": {"a": 3.935, "b": 11.548, "c": 11.927}, "sites": [["Ta", "8i", 0, 0, 0.3514], ["Ni", "4a", 0, 0, 0], ["Pd", "8h", 0, 0.3347, 0], ["Pd", "16m", 0, 0.1551, 0.1684]], "relaxed_in": "r²SCAN", "starting_structure": "a calculated one from the Alexandria database"}, "ground_state": {"method": "r²SCAN", "program": "our DFT code", "energy_above_hull_meV_per_atom": 98, "magnetic_order": "none"}, "run_times": {"this_property": ["Our DFT code, r²SCAN single point with Bader charges (9 atoms, 648 k-points): 1.8 min on 4 vCPUs (Intel Xeon)."]}}